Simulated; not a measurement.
{"material": "K(110) on TaB(101) (CrB structure)", "family": "metal films on borides", "design": {"metal": "K(110)", "substrate": "TaB(101)"}, "interface": "K(110) on TaB(101) (CrB structure)", "metal_structure": "bcc", "model": "A clean film on a clean face, at 0 K. It is strained to a common cell with at least six of its atoms to a layer, and never to a smaller one or a multiple of that, even where the two lattices match, so it usually meets the face at many different sites. The work of adhesion is the work to part them, or twice the metal's surface energy if that is less. The contact angle follows from it by the Young–Dupré equation.", "method": "r²SCAN+rVV10 with PAW at 450 eV, in the DFT code. The learned potential PET-MAD searched for the face's reconstruction and the film's placing, and DFT relaxed the lowest that it found, with the ceramic's lower half held and the film's outer layers rigid. There is no dipole correction. Each material's crystal and surface energy, and an insulator's band edges, were calculated once beforehand, and aren't among this design's timed runs.", "check_against_measurements": {"summary": "The work of adhesion was compared with published wetting, mostly read at second hand (Samsonov 1973, Passerone 2006 and 2007, and others). Nearly all is of liquid drops, whose works were divided by 0.78, the median ratio of the liquids' measured tensions to the calculated surface energies. On 18 pairs, changes were 1.21 J/m² off, against 1.36 for predicting none. All 18 were calculated to wet fully, though 13 were measured at over 90°, perhaps on oxidised faces. Each value is then twice the metal's surface energy, whatever the substrate. With one disputed pair, Cu on TiB₂, the method is no better than predicting no change. The height is unchecked. Those pairs are all on TiB₂, ZrB₂ and HfB₂, so the other borides are unchecked, as are films of Sb, Bi and compounds.", "properties": {"work of adhesion": {"bar": "missed, with an error in a change of 1.21 J/m² where at most 0.45 was allowed, and 55% of signs right where 80% were needed", "least_change_taken_as_resolved": "1.3 J/m²"}}}, "caution": "Some of these results are doubtful; see the notes after them.", "work_of_adhesion_J_per_m2": 0.26, "work_to_part_J_per_m2": 1.0, "work_to_part_before_sides_relax_J_per_m2": 1.04, "work_to_part_by_PET_MAD_J_per_m2": 0.86, "given_back_as_sides_relax_J_per_m2": {"film": 0.04, "ceramic": 0.01}, "contact_angle_degrees": 0, "metal_surface_energy_J_per_m2": 0.13, "ceramic_surface_energy_mean_of_both_faces_J_per_m2": 3.74, "first_layer_above_highest_ceramic_atom_angstrom": 2.59, "first_layer_to_nearest_ceramic_atom": {"K–Ta": {"least_angstrom": 3.65, "mean_angstrom": 3.7, "film_atoms": 6, "film_atoms_near_the_least": 6, "near_means_within_angstrom": 0.35}, "K–B": {"least_angstrom": 2.96, "mean_angstrom": 3.04, "film_atoms": 6, "film_atoms_near_the_least": 6, "near_means_within_angstrom": 0.35}}, "in_the_top_angstrom_of_a_cell_of_the_bare_face": "4 B and 2 Ta", "area_angstrom2": 118.1, "film_principal_strains": [0.001, -0.0107], "angle_as_laid_between_film_shortest_in_plane_bond_and_face_shortest_repeat_degrees": 0.0, "k_mesh": [6, 1, 1], "crystals": ["TaB is indexed in Cmcm, with a = 3.272 Å, b = 8.666 Å, c = 3.150 Å, as DFT relaxed it. It started from the Crystallography Open Database's entry 2310099, which PET-MAD relaxed first."], "structure_relaxed_by_PET_MAD": {"cell_angstrom": [[4.542, 0.0, 0.0], [0.0, 25.999, 0.0], [0.0, 0.0, 32.995]], "elements": ["Ta", "Ta", "Ta", "Ta", "Ta", "Ta", "B", "B", "B", "B", "B", "B", "Ta", "Ta", "Ta", "Ta", "Ta", "Ta", "B", "B", "B", "B", "B", "B", "Ta", "Ta", "Ta", "B", "B", "B", "Ta", "Ta", "Ta", "B", "B", "B", "Ta", "Ta", "Ta", "Ta", "Ta", "Ta", "B", "B", "B", "B", "B", "B", "Ta", "Ta", "Ta", "Ta", "Ta", "Ta", "B", "B", "B", "B", "B", "B", "Ta", "Ta", "Ta", "Ta", "Ta", "Ta", "B", "B", "B", "B", "B", "B", "Ta", "Ta", "Ta", "Ta", "Ta", "Ta", "B", "B", "B", "B", "B", "B", "Ta", "Ta", "Ta", "Ta", "Ta", "Ta", "B", "B", "B", "B", "B", "B", "K", "K", "K", "K", "K", "K", "K", "K", "K", "K", "K", "K", "K", "K", "K", "K", "K", "K", "K", "K", "K", "K", "K", "K"], "positions_angstrom": [[0.65, 5.607, 5.518], [0.65, 14.273, 5.518], [0.65, 22.939, 5.518], [2.921, 7.39, 5.521], [2.921, 16.056, 5.521], [2.921, 24.722, 5.521], [0.67, 8.063, 5.5], [0.67, 16.729, 5.5], [0.67, 25.395, 5.5], [2.941, 4.934, 5.5], [2.941, 13.6, 5.5], [2.941, 22.266, 5.5], [1.836, 1.223, 6.586], [1.836, 9.889, 6.586], [1.836, 18.556, 6.586], [4.107, 3.11, 6.587], [4.107, 11.776, 6.587], [4.107, 20.442, 6.587], [1.848, 3.743, 6.371], [1.848, 12.409, 6.371], [1.848, 21.076, 6.371], [4.12, 0.589, 6.371], [4.12, 9.255, 6.371], [4.12, 17.921, 6.371], [0.726, 7.393, 7.738], [0.726, 16.059, 7.738], [0.726, 24.726, 7.738], [0.72, 4.866, 7.72], [0.72, 13.532, 7.72], [0.72, 22.198, 7.72], [2.997, 5.606, 7.738], [2.997, 14.272, 7.738], [2.997, 22.938, 7.738], [2.991, 8.133, 7.721], [2.991, 16.799, 7.721], [2.991, 25.466, 7.721], [4.168, 1.262, 8.835], [4.168, 9.928, 8.835], [4.168, 18.594, 8.835], [1.897, 3.072, 8.835], [1.897, 11.738, 8.835], [1.897, 20.404, 8.835], [4.168, 3.812, 8.835], [4.168, 12.478, 8.835], [4.168, 21.144, 8.835], [1.897, 0.522, 8.835], [1.897, 9.188, 8.835], [1.897, 17.854, 8.835], [0.785, 5.591, 10.014], [0.785, 14.257, 10.019], [0.786, 22.924, 10.015], [3.056, 7.409, 10.015], [3.057, 16.076, 10.02], [3.057, 24.742, 10.016], [0.784, 8.14, 10.008], [0.785, 16.806, 10.012], [0.784, 25.473, 10.009], [3.056, 4.86, 10.009], [3.056, 13.526, 10.014], [3.057, 22.192, 10.01], [1.967, 1.27, 11.08], [1.967, 9.933, 11.084], [1.969, 18.602, 11.08], [4.242, 3.066, 11.088], [4.241, 11.73, 11.088], [4.244, 20.398, 11.087], [1.971, 3.799, 11.107], [1.973, 12.466, 11.107], [1.975, 21.131, 11.105], [4.24, 0.536, 11.103], [4.24, 9.201, 11.106], [4.242, 17.867, 11.103], [3.127, 5.566, 12.258], [3.127, 14.234, 12.271], [3.129, 22.902, 12.26], [0.847, 7.434, 12.254], [0.849, 16.105, 12.263], [0.847, 24.771, 12.257], [3.114, 8.09, 12.461], [3.116, 16.761, 12.474], [3.114, 25.428, 12.461], [0.852, 4.901, 12.45], [0.851, 13.564, 12.455], [0.855, 22.239, 12.458], [4.323, 1.276, 13.312], [4.322, 9.933, 13.322], [4.326, 18.615, 13.312], [2.045, 3.055, 13.327], [2.049, 11.707, 13.317], [2.057, 20.388, 13.323], [4.319, 3.726, 13.36], [4.318, 12.381, 13.346], [4.324, 21.056, 13.346], [2.052, 0.634, 13.339], [2.053, 9.285, 13.348], [2.052, 17.972, 13.332], [4.058, 29.238, 16.424], [2.57, 24.675, 15.448], [4.54, 20.926, 16.339], [2.533, 16.316, 15.609], [4.416, 12.36, 16.323], [7.11, 33.241, 15.441], [5.204, 31.663, 19.859], [6.036, 27.098, 19.937], [2.733, 22.784, 20.033], [4.358, 18.291, 19.894], [6.259, 14.201, 20.066], [2.87, 9.789, 19.8], [2.829, 29.442, 23.746], [4.343, 25.108, 23.746], [5.857, 20.775, 23.746], [2.829, 16.442, 23.746], [4.343, 12.109, 23.746], [5.857, 33.775, 23.746], [4.343, 31.608, 27.495], [5.857, 27.275, 27.495], [2.829, 22.942, 27.495], [4.343, 18.609, 27.495], [5.857, 14.276, 27.495], [2.829, 9.943, 27.495]]}, "structure_relaxed_by_DFT": {"cell_angstrom": [[4.542, 0.0, 0.0], [0.0, 25.999, 0.0], [0.0, 0.0, 32.995]], "elements": ["Ta", "Ta", "Ta", "Ta", "Ta", "Ta", "B", "B", "B", "B", "B", "B", "Ta", "Ta", "Ta", "Ta", "Ta", "Ta", "B", "B", "B", "B", "B", "B", "Ta", "Ta", "Ta", "B", "B", "B", "Ta", "Ta", "Ta", "B", "B", "B", "Ta", "Ta", "Ta", "Ta", "Ta", "Ta", "B", "B", "B", "B", "B", "B", "Ta", "Ta", "Ta", "Ta", "Ta", "Ta", "B", "B", "B", "B", "B", "B", "Ta", "Ta", "Ta", "Ta", "Ta", "Ta", "B", "B", "B", "B", "B", "B", "Ta", "Ta", "Ta", "Ta", "Ta", "Ta", "B", "B", "B", "B", "B", "B", "Ta", "Ta", "Ta", "Ta", "Ta", "Ta", "B", "B", "B", "B", "B", "B", "K", "K", "K", "K", "K", "K", "K", "K", "K", "K", "K", "K", "K", "K", "K", "K", "K", "K", "K", "K", "K", "K", "K", "K"], "positions_angstrom": [[0.65, 5.607, 5.518], [0.65, 14.273, 5.518], [0.65, 22.939, 5.518], [2.921, 7.39, 5.521], [2.921, 16.056, 5.521], [2.921, 24.722, 5.521], [0.67, 8.063, 5.5], [0.67, 16.729, 5.5], [0.67, 25.395, 5.5], [2.941, 4.934, 5.5], [2.941, 13.6, 5.5], [2.941, 22.266, 5.5], [1.836, 1.223, 6.586], [1.836, 9.889, 6.586], [1.836, 18.556, 6.586], [4.107, 3.11, 6.587], [4.107, 11.776, 6.587], [4.107, 20.442, 6.587], [1.848, 3.743, 6.371], [1.848, 12.409, 6.371], [1.848, 21.076, 6.371], [4.12, 0.589, 6.371], [4.12, 9.255, 6.371], [4.12, 17.921, 6.371], [0.726, 7.393, 7.738], [0.726, 16.059, 7.738], [0.726, 24.726, 7.738], [0.72, 4.866, 7.72], [0.72, 13.532, 7.72], [0.72, 22.198, 7.72], [2.997, 5.606, 7.738], [2.997, 14.272, 7.738], [2.997, 22.938, 7.738], [2.991, 8.133, 7.721], [2.991, 16.799, 7.721], [2.991, 25.466, 7.721], [4.168, 1.262, 8.835], [4.168, 9.928, 8.835], [4.168, 18.594, 8.835], [1.897, 3.072, 8.835], [1.897, 11.738, 8.835], [1.897, 20.404, 8.835], [4.168, 3.812, 8.835], [4.168, 12.478, 8.835], [4.168, 21.144, 8.835], [1.897, 0.522, 8.835], [1.897, 9.188, 8.835], [1.897, 17.854, 8.835], [0.79, 5.592, 10.019], [0.79, 14.258, 10.021], [0.791, 22.924, 10.02], [3.06, 7.41, 10.019], [3.061, 16.076, 10.021], [3.061, 24.742, 10.02], [0.782, 8.144, 10.011], [0.782, 16.811, 10.012], [0.782, 25.477, 10.011], [3.053, 4.858, 10.011], [3.054, 13.525, 10.014], [3.055, 22.191, 10.012], [1.97, 1.271, 11.082], [1.97, 9.936, 11.082], [1.972, 18.604, 11.081], [4.242, 3.067, 11.085], [4.242, 11.731, 11.084], [4.244, 20.399, 11.084], [1.977, 3.784, 11.088], [1.979, 12.451, 11.09], [1.981, 21.117, 11.087], [4.248, 0.552, 11.091], [4.248, 9.218, 11.092], [4.25, 17.886, 11.092], [3.107, 5.549, 12.247], [3.109, 14.216, 12.255], [3.11, 22.883, 12.249], [0.832, 7.45, 12.248], [0.833, 16.119, 12.252], [0.833, 24.785, 12.249], [3.086, 8.064, 12.492], [3.086, 16.729, 12.5], [3.086, 25.399, 12.491], [0.818, 4.945, 12.507], [0.822, 13.607, 12.507], [0.824, 22.278, 12.509], [4.31, 1.276, 13.293], [4.311, 9.939, 13.299], [4.315, 18.608, 13.298], [2.037, 3.07, 13.296], [2.042, 11.73, 13.295], [2.046, 20.401, 13.293], [4.296, 3.729, 13.36], [4.3, 12.391, 13.352], [4.305, 21.06, 13.352], [2.027, 0.625, 13.346], [2.025, 9.284, 13.346], [2.027, 17.96, 13.34], [4.146, 29.168, 16.414], [2.607, 24.594, 15.479], [4.544, 20.738, 16.384], [2.558, 16.042, 15.536], [4.437, 12.108, 16.396], [7.129, 33.203, 15.478], [5.093, 31.589, 19.928], [6.031, 27.048, 19.913], [2.75, 22.788, 20.016], [4.392, 18.312, 19.901], [6.211, 14.172, 20.014], [2.903, 9.733, 19.842], [2.837, 29.436, 23.772], [4.351, 25.103, 23.772], [5.865, 20.77, 23.772], [2.837, 16.436, 23.772], [4.351, 12.103, 23.772], [5.865, 33.769, 23.772], [4.351, 31.602, 27.521], [5.865, 27.269, 27.521], [2.837, 22.936, 27.521], [4.351, 18.603, 27.521], [5.865, 14.27, 27.521], [2.837, 9.937, 27.521]]}, "work_of_adhesion_is_capped": "The calculated work to part is larger than the metal's own work of cohesion, so the work of adhesion is the latter. The work to part is the interface's, and a margin of under about 0.1 J/m² doesn't settle which would break first.", "notes_on_the_results": {"warnings": ["The first layer's atoms have moved sideways against one another by 1.2 Å in rms, so that layer has turned or rearranged under the rest of the film, and the results are for that structure. In PET-MAD this placing takes 0.86 J/m² to part, against a median of 0.85 for all 16."]}, "run_times": ["search of a film's placings with PET-MAD (120 atoms): 87 s on 16 vCPUs (AMD EPYC).", "r²SCAN+rVV10 relaxation of a slab, 5 runs (24 to 120 atoms): 17 to 290 s each on 16 vCPUs (AMD EPYC, Intel Xeon)."]}